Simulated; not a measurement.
{"formula": "NaFe2Br8", "space_group": "P-1", "property": "refractive index and optical absorption", "method": {"name": "r²SCAN+U+rVV10 by independent particles, moved to HSE06's gap, without excitons, local fields, phonons or spin–orbit coupling", "program": "dft", "known_error": "We have no test on magnets, and in our tests on 54 other crystals with direct gaps over 1.2 eV, it missed the refractive index measured below the gap by 3% on average."}, "notes": ["Those differ slightly, which adds to the error of any difference between the runs, and can by itself fail a check.", "In a magnet one shift for all transitions is crude, and those within an ion's own shell, which colour many such crystals, are missing. Local fields would lower the index and the absorption most for light polarised perpendicular to its chains.", "The onsets share the error of HSE06's gap. In our tests on 44 magnetic insulators of 3d metals, HSE06 missed the measured gap, mostly an edge of absorption, by 0.7 eV on average, and was usually too wide.", "The remaining notes are on the crystal's structure and ground state.", "In our tests on five chlorides and bromides, the gap in r²SCAN with a U was up to 1.5 eV too narrow.", "r²SCAN+U+rVV10 can choose the wrong magnetic order, or give one to a crystal that really has none."], "caution": "Some of these results are doubtful; see the notes after them.", "values": {"refractive_index_at_long_wavelengths": 2.09, "electronic_permittivity": 4.4, "refractive_index_at_589_nm": 2.05, "refractive_index_at_589_nm_by_polarisation": {"at 17° from c": 1.89, "at 18° from b": 1.96, "nearly perpendicular to the bc plane": 2.26}, "birefringence_at_long_wavelengths": 0.338, "birefringence_at_589_nm": 0.37, "abbe_number": null, "onset_of_direct_absorption_at_1_per_μm_eV": 1.57, "onset_above_band_gap_eV": 0.08, "onset_of_direct_absorption_at_10_per_μm_eV": 1.79, "direct_absorption_at_589_nm_per_μm": 7.7, "efficiency_of_an_ideal_solar_cell_0.5_μm_thick_by_direct_absorption_percent": 29.5}, "structure": {"cell": {"a": 6.597, "b": 6.627, "c": 8.185, "alpha": 91.63, "beta": 96.61, "gamma": 100.98}, "sites": [["Na", "1a", 0, 0, 0], ["Fe", "2i", 0.3473, 0.8247, 0.7269], ["Br", "2i", 0.1654, 0.6629, 0.472], ["Br", "2i", 0.2252, 0.6545, 0.9519], ["Br", "2i", 0.2844, 0.1582, 0.7519], ["Br", "2i", 0.3002, 0.1736, 0.2862]], "relaxed_in": "r²SCAN+U+rVV10 (U = 2.5 eV on Fe)", "starting_structure": "a calculated one from the Alexandria database"}, "ground_state": {"method": "r²SCAN+U+rVV10", "program": "dft", "energy_above_hull_meV_per_atom": 88, "magnetic_order": "antiferromagnetic"}, "notes_on_the_results": {"notes": ["Every transition is moved up by 0.73 eV, which makes the least direct gap 1.51 eV, as in HSE06. The band gap in HSE06 is 1.49 eV, and without phonons nothing is absorbed between the two.", "The transition across r²SCAN+U+rVV10's least direct gap is forbidden or nearly so: its Kane energy 2|p|²/m is under 0.01 eV. No transition at that point up to 3.0 eV higher has a mean Kane energy of 1 eV.", "Some polarisation reaches 1 per μm at 1.52 eV, and at 1.65 eV all of them do, a spread of 0.13 eV. The first polarisation lies at 53° from b and the last at 19° from a, 72° apart.", "Up to 9 eV, the mean ε₂, smoothed by 0.1 eV, has 6 peaks, of which the lowest in energy and the most prominent are 2.4 at 1.8 eV, 4.7 at 3.3 eV, 2.1 at 4.4 eV and 1.3 at 6.5 eV.", "Light of 589 nm lies above the direct gap, so the index there is the real part of a complex one, which we haven't tested and which can change fast with the wavelength. The mean index rises by 0.0790 from 656 to 486 nm, for an Abbe number of 13.3, which doesn't count, since the crystal absorbs at or near those wavelengths.", "The mean indices, the absorption, its onsets and the efficiency are from n and k averaged over the three principal polarisations, whose permittivities are the eigenvalues of the complex tensor. The electronic permittivity is the mean of those eigenvalues in the static limit, and so needn't be the mean index squared. At 589 nm the three polarisations have indices of 1.91, 2.06 and 2.19, and coefficients 4πk/λ of 4.0, 3.4 and 16 per μm. The principal polarisations aren't all linear here, so their indices differ from those of linear ones, which give the birefringence. The onsets that are given for single polarisations are for linear ones, which needn't be these. Where the polarisations differ much, a real film or powder can be far from their mean, depending on its grains' size and orientation.", "Sunlight (AM1.5G) offers 29.5 mA/cm² above the band gap of 1.49 eV, of which a film 500 nm thick on a mirror, with no reflection at its front, absorbs 27.0. With only the radiative loss of a perfect absorber with that gap, a film's efficiency would be 29.5%.", "The remaining notes are on the crystal's structure and ground state.", "The crystal's relaxation began in space group C2/m with 11 atoms in the primitive cell, and didn't keep that symmetry."]}, "run_times": {"this_property": ["HSE06 single point with band energies (22 atoms, 12 k-points, bands at 7 k-points, spin-polarised): 2.3 min on 32 vCPUs (Intel Xeon).", "PBEsol+U single point (22 atoms, 8 k-points, spin-polarised): 13 s on 4 vCPUs (Intel Xeon).", "PBEsol+U single point (22 atoms, 8 k-points, spin-polarised): 11 s on 16 vCPUs (Intel Xeon).", "PBEsol+U search for the lowest filling of the orbitals (22 atoms, 8 k-points, spin-polarised, light settings): 29 s on 4 vCPUs (Intel Xeon).", "HSE06 single point with band energies (22 atoms, 12 k-points, bands at 7 k-points, spin-polarised): 14 min on 32 vCPUs (Intel Xeon).", "r²SCAN+U+rVV10 single point with independent-particle optics, 2 runs (22 atoms, 72 k-points, spin-polarised): 1.8 min (1 k-point for the optics, 56 empty bands) and 95 min (141 empty bands, k·p interpolation between the k-points) on 16 vCPUs (Intel Xeon).", "Together these used 35 vCPU-hours."]}}